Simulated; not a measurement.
{"formula": "MgGeO3", "space_group": "Pbca", "property": "lattice thermal conductivity", "of": {"temperature_K": 300}, "method": {"name": "the phonons' Boltzmann equation with three-phonon, four-phonon and isotope scattering, and wave-like tunnelling between branches, on forces from r²SCAN", "program": "The DFT code, phono3py 4.13 and FourPhonon 1.3, with our own scripts for the force constants", "known_error": "Our test against measurement left out runs that failed such a check."}, "notes": ["The crystal is taken as perfectly ordered, and any mixing of its elements on one kind of site, as in a solid solution, would usually lower the conductivity, and greatly if their masses differ widely.", "An element's sites are numbered in the order in which the structure lists them.", "Wavevectors q are in the reciprocal axes of the conventional cell.", "The remaining notes are on the crystal's structure and ground state.", "A real form can lie above another if it is made at high pressure or temperature. DFT can also misrank two forms, as r²SCAN puts rutile above anatase, and hcp Co above bcc.", "The gap in r²SCAN is typically 20 to 30% too narrow, by our tests."], "caution": "Some of these results are doubtful; see the notes after them.", "structure": {"cell": {"a": 5.344, "b": 18.852, "c": 8.947}, "sites": [["Mg", "8c", 0.1506, 0.1233, 0.1569], ["Mg", "8c", 0.1583, 0.1222, 0.5115], ["Ge", "8c", 0.0406, 0.7293, 0.6547], ["Ge", "8c", 0.1939, 0.0278, 0.8398], ["O", "8c", 0.0195, 0.6791, 0.1596], ["O", "8c", 0.0335, 0.6871, 0.4853], ["O", "8c", 0.1283, 0.5557, 0.678], ["O", "8c", 0.1616, 0.1931, 0.7085], ["O", "8c", 0.1696, 0.5696, 0.988], ["O", "8c", 0.184, 0.5647, 0.3379]], "relaxed_in": "r²SCAN", "starting_structure": "a calculated one from the Materials Project"}, "values": {"conductivity_W_per_m_K": null}, "ground_state": {"method": "r²SCAN", "program": "dft", "energy_above_hull_meV_per_atom": 6, "magnetic_order": "none"}, "notes_on_the_results": {"notes": ["The conductivity isn't settled, since the mesh of phonons is too coarse for it.", "The solution itself came to 6.17 W/(m K), as a mean over directions. That and the figures below may be far off, and count as no values. The force constants were fitted to the forces in 36 randomly displaced supercells, with Born charges found by perturbation theory with r²SCAN.", "By direction, the solution came to 8.37 W/(m K) along a, 5.41 along b and 4.73 along c.", "The heat capacity is 2.63 MJ/(m³ K). In displacements as large as classical thermal motion's, the cubic forces are 15% of the harmonic ones. The strongest bonds set that figure, which says little of a loosely held atom. Over all the modes, most of which carry little heat, the phonons' widths are on average 1.3% of their frequencies. Four-phonon collisions make 4% of the scattering of those that carry the heat.", "Half of the heat is carried by phonons below 69 cm⁻¹, and nine tenths below 180, in a spectrum that reaches 920 and whose widest gap runs from 597 to 694. Half is carried by free paths of over 47 nm, in modes that hold 0.69% of the heat capacity. Half is carried by phonons that are faster than 3.5 km/s, and half by those that live longer than 12 ps. These medians follow whichever modes still carry the heat, so more scattering can raise them.", "By frequency, in steps of 25 cm⁻¹ from zero, the shares of the heat are 7, 14, 31, 21, 9, 4, 3, 3, 2 and 1%, with 5% above 250. By branch, counted from the lowest at each wavevector, the first 6 carry 25, 17, 10, 7, 3 and 6%, and the other 234 together 32%.", "These are the 8 modes with the largest shares of the heat on this mesh of 45 wavevectors, each with its number of equivalent wavevectors, its frequency, speed and lifetime, and their joint share: branch 1 at q = (1/5, 1/3, 0), ×4, 53 cm⁻¹, 3.7 km/s, 26 ps, 5.2%; branch 6 at q = (1/5, 1/3, 0), ×4, 93 cm⁻¹, 5.9 km/s, 8.2 ps, 4.2%; branch 1 at q = (0, 1/3, 0), ×2, 22 cm⁻¹, 3.7 km/s, 97 ps, 4.0%; branch 1 at q = (0, 1/3, 1/3), ×4, 50 cm⁻¹, 3.6 km/s, 18 ps, 3.5%; branch 3 at q = (0, 1/3, 0), ×2, 42 cm⁻¹, 5.4 km/s, 38 ps, 3.4%; branch 1 at q = (1/5, 1/3, 1/3), ×8, 67 cm⁻¹, 3.4 km/s, 12 ps, 3.3%; branch 1 at q = (1/5, 0, 0), ×2, 47 cm⁻¹, 3.8 km/s, 24 ps, 3.1%; branch 2 at q = (0, 1/3, 1/3), ×4, 53 cm⁻¹, 3.5 km/s, 16 ps, 3.0%. The modes nearest Γ also stand for the longer waves that the mesh misses, so their shares, and those of the lowest frequencies, depend on the mesh.", "It would be 4% higher without four-phonon scattering, 4% higher with one isotope of each element, and the same by relaxation times, which treat every collision as resisting the flow. Tunnelling between modes gives 12% of it, or 0.74 W/(m K), which is left out of the shares of the heat above. Our own correction for the longest sound waves, which phono3py's mesh samples poorly, gives 13% of the conductivity. In grains of 100 nm, whose walls scatter every phonon, it is 4.36 W/(m K), or 71% as much. That includes 0.74 W/(m K) of tunnelling, which was calculated again with the walls' scattering added to the modes' widths. Of the heat in those grains, tunnelling aside, half is carried below 86 cm⁻¹ and nine tenths below 216, and the lowest three branches carry 42%. With tunnelling, the conductivity within such a grain is 6.16 W/(m K) along a, 3.50 along b and 3.40 along c. Tunnelling isn't calculated again for the mean values without four-phonon scattering and with one isotope of each element, but is held at 0.74 W/(m K).", "By the fitted force constants, the lowest optical mode at Γ is 59 cm⁻¹, moving the atoms mostly along a, with 51% of its kinetic energy on Ge (42% on Ge2), 33% on O and 16% on Mg; and the lowest mode of the waves that double the cell, at q = (0, 1/2, 0), is 33 cm⁻¹, moving the atoms mostly along a, with 51% of its kinetic energy on Ge (26% on Ge2 and 25% on Ge1), 33% on O and 16% on Mg. Under 40 cm⁻¹ the fit can be off by tens of cm⁻¹, and can hide a weak instability. A mode can be low because its atoms are heavy, so these shares needn't show which atom is held most loosely.", "A separate calculation of its harmonic spectrum, by frozen waves, found no imaginary mode at its own wavevectors.", "The remaining notes are on the crystal's structure and ground state.", "The crystal lies 6 meV per atom above another structure of this formula, a measured one (COD 9000963) in space group C2/c."]}, "run_times": {"this_property": ["Drawing of randomly displaced supercells: 14 s on 4 vCPUs (Intel Xeon).", "r²SCAN single point, 20 runs: from 56 s (240 atoms, 2 k-points) to 9.0 min (320 atoms, 2 k-points) on 4 vCPUs, summing to 56 min.", "r²SCAN single point, 3 runs: from 4 s (240 atoms, 3 k-points) to 5 s (400 atoms, 2 k-points) on one H100 GPU, summing to 13 s.", "r²SCAN single point, 17 runs: from 30 s (320 atoms, 1 k-point) to 1.8 min (400 atoms, 2 k-points) on 16 vCPUs (AMD EPYC), summing to 18 min.", "r²SCAN DFPT permittivity and Born charges with their ground state (80 atoms, 12 k-points, further k-points of its own for the field's response): 1.8 min on 16 vCPUs (AMD EPYC).", "phono3py and FourPhonon, phonon Boltzmann transport with three-phonon scattering and randomly sampled four-phonon processes, after a fit of force constants to given forces (80 atoms, 45 three-phonon q-points): 30 min on 16 vCPUs (Intel Xeon).", "Together these used 17 vCPU-hours and 13 s of an H100."]}}